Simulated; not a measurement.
{"material": "amorphous Si₅₉Mg₂₇B₁₄ oxynitride with 54% N", "nominal_atomic_percent": {"B": 6.07, "Mg": 11.7, "N": 30.59, "O": 26.06, "Si": 25.57}, "how_its_cells_were_made": "The learned potential PET-MAD-S 1.6 cooled 6 melts of about 98 atoms (starting temperature 4000 to 4300 K) at 110 to 120 K/ps, with its pressure corrected to DFT's, to 45% of their starting temperature, and then to 300 K in a few ps. VASP, in r²SCAN+rVV10 without spin, then relaxed each glass's atoms and volume at 0 K. Springs kept the hot anions from pairing. So fast a quench leaves more disorder than a real glass has, and the composition may really crystallise or unmix.", "cell": "Number 6 of 6. One cell's values scatter about the glass's.", "atoms_in_the_cell": {"B": 6, "Mg": 11, "N": 30, "O": 25, "Si": 25}, "structure": {"method": "A learned potential's quench, last relaxed in r²SCAN+rVV10 by our DFT code.", "cubic_cell_side_angstrom": 10.395, "positions_angstrom": {"B": [[2.81, 0.47, 4.45], [4.77, 3.62, 7.67], [0.02, 4.04, 3.35], [8.57, 8.24, 3.02], [8.07, 10.03, 5.31], [6.35, 3.23, 2.63]], "Mg": [[1.27, 10.25, 6.83], [7.96, 2.99, 4.33], [0.22, 9.72, 3.39], [4.79, 1.04, 1.36], [7.17, 0.29, 3.14], [5.25, 6.47, 7.45], [5.63, 0.36, 6.02], [5.13, 4.99, 4.82], [7.99, 5.57, 6.67], [0.79, 2.97, 8.19], [7.45, 5.6, 2.57]], "N": [[0.04, 1.69, 6.65], [0.6, 4.64, 9.63], [7.38, 2.24, 2.32], [7.53, 3.61, 9.98], [2.96, 4.15, 0.74], [7.92, 1.1, 5.29], [6.53, 0.96, 10.3], [0.78, 3.3, 2.19], [2.02, 3.39, 5.45], [1.39, 1.06, 4.23], [5.31, 5.87, 0.22], [2.86, 6.49, 9.91], [10.22, 7.02, 9.26], [8.98, 1.12, 0.22], [8.02, 1.3, 8.12], [5.22, 10.38, 7.92], [6.87, 9.3, 5.24], [5.64, 2.71, 8.35], [3.87, 7.9, 7.15], [7.51, 7.39, 3.35], [4.61, 3.66, 6.26], [8.16, 3.49, 6.89], [0.48, 5.89, 1.33], [0.88, 0.41, 1.77], [0.9, 5.23, 3.93], [3.71, 1.03, 5.35], [3.87, 1.23, 10.07], [1.35, 8.35, 5.75], [6.48, 4.2, 3.6], [2.66, 2.22, 7.73]], "O": [[2.55, 9.96, 8.38], [9.96, 7.71, 3.08], [3.54, 4.47, 3.47], [1.1, 1.49, 9.63], [1.69, 6.22, 7.44], [8.18, 5.95, 0.44], [10.08, 9.1, 7.56], [6.31, 6.45, 5.71], [9.97, 3.08, 4.33], [3.02, 9.72, 3.63], [4.19, 4.7, 8.44], [8.64, 9.54, 2.69], [3.1, 2.0, 2.41], [6.9, 5.77, 8.39], [3.88, 8.0, 1.73], [5.19, 3.09, 1.79], [4.62, 8.55, 9.67], [3.09, 6.08, 5.34], [9.25, 6.89, 6.19], [8.19, 9.09, 9.35], [4.93, 7.86, 4.08], [9.23, 4.92, 2.98], [0.26, 9.48, 10.06], [5.38, 10.08, 2.59], [9.4, 9.46, 5.22]], "Si": [[7.67, 2.15, 0.65], [0.18, 0.58, 0.31], [1.25, 4.38, 0.91], [3.66, 3.51, 2.15], [9.74, 8.63, 9.07], [4.16, 7.38, 0.26], [6.89, 5.28, 9.94], [8.72, 1.82, 6.66], [1.46, 1.71, 2.57], [9.8, 5.85, 0.0], [7.33, 2.92, 8.3], [1.39, 6.23, 9.01], [3.35, 2.51, 6.2], [7.9, 0.31, 9.49], [10.09, 8.21, 6.11], [4.08, 9.19, 8.21], [2.5, 7.28, 6.38], [6.49, 7.75, 4.65], [2.63, 1.15, 9.01], [5.25, 1.2, 9.09], [0.73, 2.31, 5.24], [4.32, 8.92, 3.02], [3.87, 5.08, 10.0], [10.38, 6.17, 2.92], [2.33, 4.83, 4.62]]}}, "density": {"method": "The volume that VASP's r²SCAN+rVV10 gave after the learned potential's quench.", "known_error": "It was 4% from the measured density (root mean square) in 45 oxide glasses and dense films.", "g_per_cm3": 2.74}, "thermal_conductivity": {"method": "Calculated by the harmonic theory of Allen and Feldman, in r²SCAN+rVV10 without spin, by our plane-wave PAW DFT code. That relaxed the cell's atoms again at its volume, to 0.003 eV/Å, and found its force constants by perturbation theory, at 500 eV and Γ. They were interpolated to 4×4×4 wavevectors, with the long-ranged forces of the Born charges. A mode's diffusivity sums its couplings to the others by the heat flux, and we gave that sum's delta function a Gaussian's standard deviation of 1.7 meV, which is four spacings of the lower half of the modes. The modes have Bose–Einstein statistics, and the structure is frozen at every temperature. Anharmonicity, the long free paths of sound waves, any electrons' heat and a film's interfaces are left out.", "known_error": "It usually reads low, and it failed its check on films. For about 55 bulk oxide glasses at room temperature, it gave a median 0.8 of the measured value, and 0.65 to 1.1 for eight in ten. About a quarter of those were measured as diffusivities, which we multiplied by our own heat capacities. For 19 oxide and nitride films the median was 0.8 too, but that range was 0.5 to 1.6, and it predicted the changes between one laboratory's films no better than assuming none. In–Zn and In–Ga–Zn oxides read 0.45 to 0.75, and no oxide of Hf or Zr could be checked. Other temperatures are nearly unchecked, and the cold values can be much lower still, as Si₃N₄'s was at 100 K.", "at_300_k_w_per_m_k": 1.07, "along_x_y_and_z_at_300_k_w_per_m_k": [1.15, 1.05, 1.01], "by_temperature_w_per_m_k": {"100 K": 0.451, "150 K": 0.683, "200 K": 0.853, "250 K": 0.978, "300 K": 1.07, "400 K": 1.2, "500 K": 1.28, "600 K": 1.33}}, "dielectric_response": {"method": "Perturbation theory in r²SCAN+rVV10 by our DFT code, on a shifted 2×2×2 mesh, with the ions' part from the harmonic modes at Γ. One soft mode can dominate that part in a cell.", "known_error": "These weren't themselves checked against measurements. In 356 oxide cells both constants were a median 2% above those of a method in VASP, whose static constant erred by about 25% against measured oxides. That one was 1.6 to 1.8 times too high for five of nine films with much La or Zr, and only 0.4 to 0.6 of the four highest measured constants, those of Nb₂O₅, SrTa₂O₆, LaLuO₃ and a bismuth borate.", "electronic_dielectric_constant": 3.24, "static_dielectric_constant": 7.6, "mean_born_charges_e": {"B": 2.06, "Mg": 2.1, "N": -2.2, "O": -1.9, "Si": 3.12}}, "run_times": ["r²SCAN+rVV10 relaxation, perturbation theory with a field and Allen–Feldman sums in our DFT code (97 atoms): 328 s on 16 vCPUs (AMD EPYC)."]}